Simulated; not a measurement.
{"formula": "In2Te3", "space_group": "Cc", "property": "electric field gradients and quadrupole couplings", "method": {"name": "r²SCAN+rVV10", "program": "dft", "known_error": "In our tests on 74 crystals, 83 quadrupole couplings of various elements lay typically 10% from the measured ones, and within 25% four times in five, though small ones can be far off."}, "notes": ["The gradients are for atoms at rest. Vzz is the tensor's principal value of largest size. A coupling is the size of eQVzz/h, for the isotope's tabulated quadrupole moment Q (Stone, IAEA, INDC(NDS)-0833, 2021). A site's number counts its element's sites in the structure's order.", "Spin–orbit coupling is left out, which can move the gradients at and beside In and Te. In our tests it moved some heavy elements' by next to nothing, and Bi's in Bi₂Se₃ by over half.", "The remaining notes are on the crystal's structure and ground state.", "Without spin–orbit coupling, a narrow gap in r²SCAN+rVV10 of a compound of Sb, Te, Hg or Tl can be too wide as well as too narrow.", "With spin–orbit coupling a gap in r²SCAN+rVV10 is usually too narrow, so it needn't be nearer the real one than the gap without."], "structure": {"cell": {"a": 13.137, "b": 7.614, "c": 8.373, "beta": 120.33}, "sites": [["In", "4a", 0, 0.0663, 0], ["In", "4a", 0.1612, 0.4068, 0.4978], ["Te", "4a", 0.0127, 0.4236, 0.1094], ["Te", "4a", 0.2194, 0.0806, 0.6531], ["Te", "4a", 0.3605, 0.3752, 0.1109]], "relaxed_in": "r²SCAN+rVV10", "starting_structure": "a calculated one from the Open Quantum Materials Database"}, "values": {"sites": {"In1": {"Vzz_1e21_V_per_m2": -7.52, "asymmetry": 0.32, "Vzz_axis": "towards a neighbouring Te", "isotope": "115In", "quadrupole_coupling_size_MHz": 140, "highest_NQR_line_MHz": 23.2}, "In2": {"Vzz_1e21_V_per_m2": -7.2, "asymmetry": 0.4, "Vzz_axis": "towards a neighbouring Te", "isotope": "115In", "quadrupole_coupling_size_MHz": 134, "highest_NQR_line_MHz": 22.1}, "Te1": {"Vzz_1e21_V_per_m2": -21.3, "asymmetry": 0.14}, "Te2": {"Vzz_1e21_V_per_m2": -53.1, "asymmetry": 0.29}, "Te3": {"Vzz_1e21_V_per_m2": -19.3, "asymmetry": 0.26}}}, "ground_state": {"method": "r²SCAN+rVV10", "program": "dft", "energy_above_hull_meV_per_atom": 7, "magnetic_order": "none"}, "notes_on_the_results": {"notes": ["By Löwdin's projections, In1's p orbital along the axis of Vzz holds 0.61 electrons, and the two across it 0.56 each on average; In2's p orbital along the axis of Vzz holds 0.61 electrons, and the two across it 0.57 each on average. These counts move charge from anions to cations, so they compare only between sites with like neighbours, and to about 0.03 electron. In our tests an imbalance of under 0.2 electron followed the gradient poorly.", "The remaining notes are on the crystal's structure and ground state.", "The crystal lies 7 meV per atom above another structure of this formula, one from our own calculations in space group Cc too but with its atoms arranged differently."]}, "run_times": {"this_property": ["r²SCAN+rVV10 single point with electric field gradients (10 atoms, 5×5×5 k-mesh): 13 s on 16 vCPUs (AMD EPYC).", "r²SCAN+rVV10 single point (10 atoms, 5×5×5 k-mesh): 19 s on 16 vCPUs (AMD EPYC).", "Together these used 8.5 vCPU-minutes."]}}